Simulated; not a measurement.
{"formula": "YMg2Pd2", "space_group": "I4/mmm", "property": "optical response and colour of a metal", "method": {"name": "r²SCAN", "program": "dft", "known_error": "In our tests on 21 metals, its reflectance near 633 nm missed the measured one by 4 percentage points in the median, but by 19 to 28 in copper, TiN and AuAl₂, and in an earlier test by 38 in VN."}, "notes": ["The spectrum is that of independent particles, without local fields or spin–orbit coupling. The free electrons' damping isn't calculated, but taken as 0.1 eV. The transitions between bands are smeared by 0.1 eV, and their lifetimes, which would smooth peaks and dips, are left out.", "A reflectance is a flat surface's at normal incidence, and the colour is that of its mirror reflection in daylight. They and ε are means over polarisations. The film is free-standing and has that mean ε, and the sunlight is AM1.5G. The sphere is far smaller than the wavelength, and a value for a range is a mean over photon energy.", "The lowest plasmon is taken as the first energy at which ε₁ rises through zero with an ε₂ under 2, or under 5 if that zero is sharp. The strongest peak of energy loss can lie far higher. Over 8 eV ε₁ often grazes zero, so the plasmon can be many eV wide, and another zero could have counted. Its energy hasn't been tested against measurement."], "values": {"unscreened_plasma_energy_of_free_electrons_eV": 5.33, "least_unscreened_plasma_energy_over_polarisations_eV": 5.23, "polarisation_of_plasmon_and_onset": "none, as they are those of the mean ε", "lowest_plasmon_eV": 9.57, "interband_onset_eV": null, "reflectance_percent": {"450 nm": 51, "550 nm": 61, "633 nm": 75, "650 nm": 76}, "permittivity_at_633_nm": {"ε1": -12, "ε2": 8.3}, "interband_ε2": {"0.5 eV": 77, "0.75 eV": 70, "1 eV": 31, "1.25 eV": 19, "1.5 eV": 18, "2 eV": 7.6, "3 eV": 7.3, "5 eV": 4.8}, "plasmonic_quality_−ε1/ε2_at_633_nm": 1.4, "colour_CIELAB": {"L*": 83, "a*": 6, "b*": 10, "C*": 12}, "sunlight_absorbed_by_an_opaque_piece_percent": 29, "daylight_through_a_10_nm_film_percent": 43, "width_of_hyperbolic_range_eV": 0.0, "absorption_of_a_small_sphere_in_water_um2_per_um3": {"400 to 700 nm": 29, "700 to 1350 nm": 3.6}, "mean_interband_ε2_from_800_to_2500_nm": 40}, "structure": {"cell": {"a": 4.033, "c": 12.354}, "sites": [["Y", "2a", 0, 0, 0], ["Mg", "4d", 0, 0.5, 0.25], ["Pd", "4e", 0, 0, 0.3929]], "relaxed_in": "r²SCAN", "starting_structure": "a calculated one from the Alexandria database"}, "ground_state": {"method": "r²SCAN", "program": "dft", "energy_above_hull_meV_per_atom": 73, "magnetic_order": "none"}, "notes_on_the_results": {"notes": ["The free electrons' plasma energy is 5.33 eV (5.2 across c and 5.5 along c). With the transitions between bands, the lowest plasmon lies at 9.57 eV, where the mean ε₁ rises through zero and ε₂, with the free electrons' part, is 1.3.", "Up to 8 eV, the mean ε₂ of the transitions between bands has a local peak of 7.7 at 4.3 eV. It is already over 1 at 0.3 eV, the lowest energy that is looked at, so no onset is given. A clear window, in which it stays under 1 just above the plasmon, is looked for only where the plasmon lies under 5 eV.", "At 633 nm, depending on the polarisation, it reflects 72% across c and 79% along c, a contrast of 7 points.", "The absorption of a small sphere of it in water has no strong, clear peak between 0.5 and 5 eV, but rises to 107 μm² per μm³ by 5 eV. The sphere's plasmon needs ε₁ near −3.5 and a small ε₂."]}, "run_times": {"this_property": ["r²SCAN single point with independent-particle optics (5 atoms, 576 k-points, 82 bands, k·p interpolation between the k-points): 32 s on 4 vCPUs (AMD EPYC)."]}}